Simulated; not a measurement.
{"step": "Si3H8* → SiH3SiH2SiH2* + H*", "covered_by": "C6H6*, 3 in the cell, or 1.7 a nm²", "abbreviations": {"C6H6": "benzene, C6H6"}, "face": "C54-TiSi₂(111)", "about": "Part of a network of reactions for the thermal atomic layer deposition of TiSi2 on itself. The slab was cut from the crystal at rev-vdW-DF2's lattice (a = 4.805, b = 8.267, c = 8.541 Å), and is 6.9 Å thick, with its lowest 42% of atoms held and Si outermost. In rev-vdW-DF2 it had the lowest surface energy of 26 endings of 9 low-index faces that aren't polar, each in its smallest cell, at chemical potentials midway between those of the film's equilibria with its two neighbouring solids. In rev-vdW-DF2's tests of this slab with Cl, CO and an adatom, a finer k-mesh than the energies' moved an energy of adsorption by up to 0.01 eV (1.1%), a wider cell (where the site was the same) by 0.006 eV (0.5%), and more held layers by 0.04 eV (3.5%), where the percentages are of those energies' mean size. The film is taken to be this form of the crystal, though it may grow in another, or be amorphous.", "method": "Plane-wave PAW DFT in our DFT code. rev-vdW-DF2 made the structures and vibrations, from starts that learned potentials proposed, and r²SCAN+rVV10, optB88-vdW and RPBE are single points on those structures. optB88-vdW is close kin to rev-vdW-DF2, so their agreement shows little. RPBE has no dispersion, so it binds large fragments too weakly, to the slab and to each other. A star marks what is adsorbed. Energies are electronic, with no zero-point energy unless they say so. PET-MAD ran with D3 dispersion. The slab is Ti32Si64, with its lowest 40 atoms held, in a cell of 1.82 nm² by 25 Å, with a dipole correction. Its k-mesh is 2×2 shifted for structures and 2×2 shifted for energies, which are extrapolated from a Gaussian smearing of 0.2 eV. Each energy had a search for lower electronic states. rev-vdW-DF2's also tested for a magnet, and the other methods have spin only where it found one. In a bond or a structure the slab's atoms are marked (s) and the layer's (l), and z is from the slab's highest atom under the layer alone. Atoms count as bonded within 1.22 times the sum of their covalent radii plus 0.1 Å, and hollows of different stacking aren't told apart. Wavenumbers are with the slab held still, so by the reduced mass the stretch of a bond to one of its atoms is too low, by up to about half where that atom is much the lighter. The layer is held still too, so the stretch of a heavy atom's bond to one of its light atoms can be several times too low. The layer's copies are spectators, and whatever the equation names is added to them. Every structure has that same count, which stay whole on the slab but are arranged anew, and its energy is taken against the layer alone, as its own search arranged it, which needn't be the lowest way. What is added can squeeze the spectators into the rest of a small cell, which can cost more than on a wide face at this coverage. Only a metal atom that is added, bare or in a complex, may bond to spectators, and not if one of its ligands is their like. Any other bond to one counts as another species, and so as another step. Whether such a layer would form, or last at a process's temperature, isn't tested here. Each reactant and product is at its lowest found, in a cell of its own with the whole layer. But Si3H8* was sought by landing the free molecule, so a lower form may lie behind a barrier. A path may pass through such a form, and the values still count from the given one.", "the_layer_alone_in_rev-vdW-DF2": {"copies_by_their_bonds": {"no bond to the slab": 3}}, "search": "The learned potential PET-MAD began 18 scans and 40 guesses with the bonds half made, tried tops in 64 further arrangements of the spectators, and refined the lowest. DFT tried 3 of its lowest paths, and a lower one may exist. Moves between sites, of the spectators too, are taken to be faster than the step.", "known_errors": ["Against 15 barriers of small molecules on Ru, Rh, Ir and NiAl, derived from measurements (three are those of functionals that match molecular beams, one of them RPBE), the mean absolute error was 0.41 eV (46% of the mean size) in rev-vdW-DF2, 0.50 (55%) in r²SCAN+rVV10, 0.35 (39%) in optB88-vdW and 0.16 (18%) in RPBE. On average rev-vdW-DF2 put the 7 from the gas 0.56 eV (77%) too low, the 5 splittings on the surface 0.29 eV (31%) too low and the 3 recombinations 0.28 eV (22%) too high. In rev-vdW-DF2, 29 differences between them of over 0.2 eV (0.87 on average) were 58% off, and 86% had the right sign. So rev-vdW-DF2 missed our pass mark (0.2 eV and 25%, with differences under 50% off and 85% right in sign). RPBE met it. Trends between faces are barely tested. No measured case had a halogen, a precursor or a large ligand, or was on Mo or a silicide.", "That check is of clean faces. Among spectators only two values were checked, water's binding among O on Ru and CO's barrier to burning among O on Rh (with 0.44 of a layer, against the measured 0.5), and the mean absolute error was 0.18 eV (20% of the mean size) in rev-vdW-DF2, 0.33 (37%) in r²SCAN+rVV10, 0.18 (21%) in optB88-vdW and 0.27 (30%) in RPBE. These are too few for a pass.", "A lower arrangement may exist. A fragment that is no step's reactant has seldom had such a start.", "Of 161 random states and tops on covered faces, a search twice as long from another seed found one lower by over 0.1 eV for 29 (18%), by 1.12 eV at most, and only a higher one for 25. It found one for 1 of the 2 that had none.", "In 14 random cases with no spin in the narrower cells, VASP's r²SCAN+rVV10 gave the saddles' heights over their two ends within 0.008 eV of this program's on average (1.0% of their mean size), and 0.04 eV at worst."], "outcome": "The top is a saddle that was converged on DFT's forces, with a negative curvature along its mode. DFT relaxations from its two sides gave the structures before and after it. Those could stop at 0.05 eV/Å, so either may be a shelf and no true minimum. The saddle's mode hardly changes the reacting Si–H distance, so it's mainly another motion, such as a turn, a slide or an approach to the slab.", "top_above_the_free_molecule_eV": {"covered": {"rev-vdW-DF2": -0.97, "r²SCAN+rVV10": -0.93, "optB88-vdW": -0.89, "RPBE": 0.41, "range": "1.38 eV, 172% of their mean size (0.08 eV without RPBE)", "signs": "differ, but only by RPBE's"}, "clean": {"rev-vdW-DF2": -0.63, "r²SCAN+rVV10": -0.65, "optB88-vdW": -0.43, "RPBE": 0.55}}, "top_above_the_products_eV": {"covered": {"rev-vdW-DF2": 0.43, "r²SCAN+rVV10": 0.46, "optB88-vdW": 0.4, "RPBE": 0.38, "range": "0.08 eV, 19% of their mean size (0.06 eV without RPBE)"}, "clean": {"rev-vdW-DF2": 0.59, "r²SCAN+rVV10": 0.64, "optB88-vdW": 0.62, "RPBE": 0.45}}, "rise_of_the_top_from_the_clean_face_eV": {"rev-vdW-DF2": -0.34, "r²SCAN+rVV10": -0.28, "optB88-vdW": -0.47, "RPBE": -0.14, "range": "0.33 eV, 107% of their mean size (0.19 eV without RPBE)", "signs": "agree"}, "entrance": "PET-MAD pressed the molecule through the layer onto the slab and lifted it off in several ways, and DFT relaxed only the highest point of the lowest one or two, with the height of its centre held and springs that keep its bonds from stretching far, which can raise it. A point whose layer then moved by over 0.8 Å is passed over, so the easiest way in may be lower. It lay 5.3 Å from the slab, and at -0.22 eV against the free molecule in rev-vdW-DF2. So no clear barrier over the gas was seen, but the potential may hide one further in. The layer moved by up to 0.7 Å in that relaxation, so a point further in may lie higher.", "rates": {"about": "By transition-state theory, at kT/h over the highest in free energy of the top and the two sides, with no tunnelling, diffusion or count of equivalent paths. Where two fragments meet, a constant is per site, and is to be multiplied by both coverages. The adsorbate's atoms vibrate harmonically on a rigid slab, with imaginary modes and those under 50 cm⁻¹ raised to that, which understates the entropy of what is loosely bound. They leave out the layer's own vibrations and the entropy of its arrangements. The reactants apart have no energy here, so no rise to them is counted.", "°C": [200, 300, 400], "backward": {"rev-vdW-DF2_zero_point_change_to_the_top_eV": 0.01, "rev-vdW-DF2_prefactor_over_the_top_at_300_°C_per_s": "3.3e+12", "log10_rate_constant_per_s": {"rev-vdW-DF2": [7.8, 8.7, 9.2], "r²SCAN+rVV10": [7.5, 8.4, 9.0], "optB88-vdW": [8.2, 8.9, 9.5], "RPBE": [8.4, 9.1, 9.6], "range": [0.9, 0.7, 0.6], "range_without_RPBE": [0.7, 0.5, 0.5]}}}, "in_rev-vdW-DF2": {"apart": {"H*": "H to 1 Si and 1 Ti", "SiH3SiH2SiH2*": "Si to 1 Si and 1 Ti; Si to 1 Ti; H to 1 Ti"}, "along_the_path": {"before": {"eV_against_the_top_on_the_structures_mesh": 0.0, "parting_Si8–H11_Å": 1.55, "bonded": "Si to 1 Si and 1 Ti; H to 1 Si and 1 Ti; H to 1 Ti"}, "top": {"eV_against_the_top_on_the_structures_mesh": 0.0, "parting_Si8–H11_Å": 1.58, "bonded": "Si to 1 Si and 1 Ti; H to 1 Si and 1 Ti; Si to 1 Ti; H to 1 Ti"}, "after": {"eV_against_the_top_on_the_structures_mesh": -0.14, "parting_Si8–H11_Å": 2.32, "bonded": "Si to 1 Ti; H to 1 Si and 1 Ti (×2); Si to 1 Si and 1 Ti"}}, "at_the_top": {"bonds_to_the_slab_Å": {"Si1–Ti(s)": [2.72], "Si1–Si(s)": [2.9], "H4–Si(s)": [1.76], "H4–Ti(s)": [1.86], "Si8–Ti(s)": [3.08], "H11–Ti(s)": [1.91]}, "own_bonds_Å": {"Si1–H2": 1.51, "Si1–H3": 1.52, "Si1–H4": 1.89, "Si1–Si5": 2.36, "Si5–H6": 1.5, "Si5–H7": 1.5, "Si5–Si8": 2.36, "Si8–H9": 1.51, "Si8–H10": 1.5, "Si8–H11": 1.58}, "bader_charge_e": -0.71, "bader_charges_e": {"Si1": 1.31, "Si5": 1.27, "Si8": 1.72}, "work_function_eV": {"the_layer_alone": 4.35, "with_it": 4.47}, "wavenumbers_cm-1": "48i 67 82 107 122 152 197 326 356 371 399 436 438 525 554 598 629 653 694 713 811 866 877 895 1011 1343 1724 1989 2030 2059 2088 2101 2114", "to_the_nearest_spectators_Å": ["H2–H(l) 2.47", "H3–H(l) 2.56", "H9–H(l) 2.57"], "structure_Å": "Si1 0.00 0.00 1.80; H2 -0.77 -1.09 2.51; H3 1.36 -0.08 2.46; H4 0.65 -1.20 0.48; Si5 -0.84 2.03 2.66; H6 -2.26 2.26 2.25; H7 -0.80 2.01 4.16; Si8 0.35 3.96 2.00; H9 0.20 5.00 3.07; H10 1.83 3.76 1.86; H11 -0.59 4.72 0.99; Ti(s) 0.18 -0.08 -0.92; Si(s) -2.17 -0.55 -0.05; Si(s) 0.96 -2.43 -0.74; Ti(s) -0.30 4.82 -0.89; H(l) -1.56 -3.35 3.07; H(l) 3.68 0.87 3.02; H(l) -0.14 7.55 3.05"}}, "notes": ["In rev-vdW-DF2 the minimum just before the top lies 0.30 eV below the lowest state that the reactant's own search found, so no energy or rate is taken from that state.", "Some of the clean face's values are from a cell of another width."], "doubts": ["Some of these results are doubtful; see the notes after them."], "notes_on_the_results": {"doubts": ["In rev-vdW-DF2 1 of 4 starts of SiH3SiH2SiH2* didn't stay as they were. The lowest of those became SiH2SiH2SiH2* + H*, 0.01 eV above the given state, which may be short-lived."]}, "run_times": ["a search for a fragment's layers with the learned potential PET-MAD (192 atoms): 5,663 s on 16 vCPUs (AMD EPYC).", "anneals by molecular dynamics, and relaxations with a learned potential, and not DFT (132 atoms): 143 s on one shared H100.", "relaxations with a learned potential, and not DFT (132 atoms): 3 s on one shared H100.", "rev-vdW-DF2 relaxation of a slab in our DFT code, 4 runs (132 atoms): 192 to 464 s each on 16 vCPUs (AMD EPYC).", "rev-vdW-DF2 single point on a slab in our DFT code, with a search for lower electronic states, 3 runs (132 to 143 atoms): 32 to 377 s each on 16 vCPUs (AMD EPYC, Intel Xeon).", "a search for a fragment's poses with the learned potential PET-MAD (107 atoms): 1,375 s on 16 vCPUs (AMD EPYC).", "a search for a step's saddles with the learned potential PET-MAD, 2 runs (107 to 143 atoms): 573 to 2,569 s each on 16 vCPUs (AMD EPYC).", "a search for a fragment's poses among spectators with the learned potential PET-MAD (143 atoms): 1,226 s on 16 vCPUs (Intel Xeon).", "rev-vdW-DF2 search for a saddle and its ends in our DFT code, with the learned potential PET-MAD choosing the steps, 3 runs (143 atoms): 1,388 to 2,479 s each on 16 vCPUs (AMD EPYC, Intel Xeon).", "r²SCAN+rVV10 single point on a slab in our DFT code, with a search for lower electronic states, 2 runs (132 to 143 atoms): 161 to 181 s each on 16 vCPUs (AMD EPYC, Intel Xeon).", "optB88-vdW single point on a slab in our DFT code, with a search for lower electronic states, 2 runs (132 to 143 atoms): 38 to 52 s each on 16 vCPUs (AMD EPYC).", "RPBE single point on a slab in our DFT code, with a search for lower electronic states, 2 runs (132 to 143 atoms): 50 to 60 s each on 16 vCPUs (AMD EPYC, Intel Xeon).", "rev-vdW-DF2 force constants of an adsorbate by finite differences in our DFT code, 2 runs (143 atoms): 385 to 1,059 s each on 16 vCPUs (AMD EPYC, Intel Xeon)."]}